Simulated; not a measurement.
{"material": "amorphous Ba₀.₆Ta₀.₄O₁.₆ on monolayer MoSe₂", "family": "amorphous insulators on monolayer channels", "design": {"channel": "MoSe2", "host": "Ba", "guest": "Ta", "share": 0.4, "nitrogen": 0}, "what": "one cell of amorphous Ba₀.₆Ta₀.₄O₁.₆", "formula": "Ba21Ta14O56", "method": "Quenched from the melt with the learned potential PET-MAD, which also gave the vibrations, and relaxed with its cell in r²SCAN (our DFT code). The gap with vibrations is from one snapshot, so its difference from the gap at rest is noisy. A gap is at Γ. It passes over one filled level for every 20 anions, and up to as many empty ones that are spread over fewer than ten atoms. The optical permittivity is from r²SCAN in VASP.", "check_against_measurements": {"summary": "This method failed its check, against 20 barriers for holes by photoemission on MoS₂ and WS₂ of one or more layers. A change of insulator was 1.31 eV off (root mean square), where 0.5 was allowed and predicting no change gives 1.28. The values were 1.0 eV off, and the worst, one each of TiO₂ and ZnO, 2.5 eV. Three changes of channel on silica were 0.95 eV off, against 0.57. Six conduction edges by internal photoemission were from 0.4 eV too low to 1.4 eV too high. These figures are from before hydrogen was tethered to the anions in the melt. The channel's gap, which the barrier for electrons subtracts, is unchecked, as are the density, the permittivity and the bonds.", "properties": {}}, "caveats": ["By our own rule, a cell is partly crystallised if its cations' strongest Bragg peak is over half a perfect crystal's. Glassy ones have 0.15 to 0.4 of it, and some lie between.", "The hybrid's gaps of these glasses can miss those of real films by about 2 eV either way. Silica's is 9.9 eV against a measured 8.9 (Afanas'ev and Stesmans, 2000)."], "quench_ps": 13.8, "partly_crystallised": false, "density_g_cm3": 5.696, "optical_permittivity_zz": 3.074, "gap_ev": {"r2scan": 3.593, "hse06": 4.469, "dielectric_dependent_pbe0": 5.827, "dielectric_dependent_pbe0_with_vibrations": 5.694}, "cations": {"Ba": {"anions_around": 6.286, "median_bond_angstrom": 2.73}, "Ta": {"anions_around": 4.786, "median_bond_angstrom": 1.872}}, "largest_force_left_ev_angstrom": 0.042, "structure_from_learned_potential": {"lattice_angstrom": [[12.151, 0.0, 0.0], [0.0, 12.151, 0.0], [0.0, 0.0, 12.151]], "sites_fractional": [["Ba", 0.7058, 0.1332, 0.9593], ["Ba", 0.7015, 0.4325, 0.9597], ["O", 0.0518, 0.3184, 0.7928], ["O", 0.6522, 0.0194, 0.1341], ["Ba", 0.099, 0.2219, 0.9728], ["O", 0.3737, 0.5111, 0.453], ["Ta", 0.3801, 0.173, 0.0419], ["O", 0.92, 0.7078, 0.2572], ["Ba", 0.6264, 0.7375, 0.4333], ["Ta", 0.0757, 0.7145, 0.7018], ["O", 0.6349, 0.9024, 0.6132], ["O", 0.4417, 0.4533, 0.2022], ["Ba", 0.4789, 0.8973, 0.1491], ["Ta", 0.4912, 0.8795, 0.658], ["O", 0.5393, 0.1727, 0.6348], ["O", 0.1146, 0.0064, 0.0239], ["O", 0.5326, 0.5738, 0.9994], ["Ba", 0.2361, 0.8586, 0.5075], ["O", 0.4444, 0.7682, 0.5652], ["O", 0.6623, 0.2889, 0.8012], ["Ta", 0.5321, 0.5716, 0.1604], ["O", 0.8401, 0.9195, 0.1855], ["O", 0.5106, 0.2517, 0.015], ["O", 0.4606, 0.8398, 0.8047], ["O", 0.167, 0.5938, 0.2677], ["O", 0.5766, 0.702, 0.2314], ["O", 0.6636, 0.4978, 0.1639], ["O", 0.7906, 0.6025, 0.5042], ["O", 0.0081, 0.521, 0.6898], ["O", 0.2628, 0.2561, 0.1123], ["Ba", 0.8518, 0.9608, 0.5897], ["Ta", 0.9382, 0.8464, 0.3128], ["Ta", 0.1312, 0.1584, 0.4498], ["Ba", 0.2637, 0.3854, 0.2961], ["O", 0.7635, 0.4129, 0.632], ["Ba", 0.4809, 0.0933, 0.4434], ["O", 0.2936, 0.8265, 0.2959], ["O", 0.8683, 0.403, 0.4091], ["O", 0.6058, 0.5116, 0.4181], ["Ta", 0.7458, 0.4567, 0.4826], ["O", 0.5919, 0.9375, 0.3356], ["Ba", 0.3606, 0.5895, 0.6572], ["Ta", 0.2507, 0.7084, 0.2073], ["O", 0.2487, 0.445, 0.766], ["O", 0.4282, 0.2936, 0.4014], ["O", 0.7608, 0.2803, 0.0859], ["O", 0.038, 0.9372, 0.2277], ["O", 0.1735, 0.7706, 0.0937], ["Ta", 0.7184, 0.994, 0.2687], ["Ba", 0.2472, 0.865, 0.9075], ["O", 0.3949, 0.9887, 0.6172], ["O", 0.9334, 0.7608, 0.671], ["O", 0.4266, 0.1275, 0.1938], ["O", 0.7802, 0.1667, 0.6395], ["O", 0.0249, 0.8207, 0.4346], ["O", 0.5849, 0.6432, 0.7742], ["O", 0.1517, 0.8449, 0.7185], ["Ba", 0.2282, 0.0307, 0.2121], ["O", 0.3599, 0.6573, 0.8795], ["O", 0.4784, 0.4028, 0.6272], ["Ba", 0.3367, 0.4534, 0.9771], ["Ba", 0.015, 0.6291, 0.0373], ["Ta", 0.5071, 0.7, 0.8904], ["Ba", 0.8884, 0.2585, 0.2357], ["O", 0.1722, 0.2766, 0.5346], ["O", 0.6422, 0.3209, 0.4892], ["O", 0.0079, 0.1, 0.5176], ["O", 0.3599, 0.0201, 0.0132], ["O", 0.9358, 0.8438, 0.9914], ["Ta", 0.6614, 0.2608, 0.6517], ["O", 0.3744, 0.6558, 0.1365], ["Ba", 0.9527, 0.2982, 0.6169], ["O", 0.2478, 0.0606, 0.4306], ["Ta", 0.1035, 0.4637, 0.8051], ["O", 0.5768, 0.797, 0.9887], ["O", 0.1133, 0.4536, 0.962], ["O", 0.3063, 0.2225, 0.9032], ["O", 0.8317, 0.595, 0.9464], ["Ba", 0.5851, 0.2805, 0.2149], ["Ba", 0.7563, 0.7373, 0.0774], ["Ta", 0.4877, 0.4139, 0.4752], ["Ba", 0.3428, 0.2414, 0.7013], ["O", 0.0988, 0.2094, 0.3091], ["Ba", 0.799, 0.6119, 0.7378], ["O", 0.9098, 0.0955, 0.0415], ["O", 0.1561, 0.6636, 0.5808], ["O", 0.8075, 0.8959, 0.3886], ["O", 0.7423, 0.1328, 0.3224], ["Ba", 0.0089, 0.5963, 0.4371], ["O", 0.1058, 0.6414, 0.8376], ["Ta", 0.9761, 0.9627, 0.0747]]}, "structure_after_r2scan": {"lattice_angstrom": [[12.925, -0.134, -0.05], [-0.134, 11.443, -0.052], [-0.05, -0.052, 12.446]], "sites_fractional": [["Ba", 0.7349, 0.1003, 0.9655], ["Ba", 0.6844, 0.4311, 0.9606], ["O", 0.046, 0.3201, 0.7921], ["O", 0.6779, 0.9752, 0.1377], ["Ba", 0.1056, 0.2264, 0.9748], ["O", 0.3934, 0.5181, 0.4518], ["Ta", 0.3747, 0.1741, 0.0372], ["O", 0.9183, 0.6969, 0.248], ["Ba", 0.6082, 0.7314, 0.4334], ["Ta", 0.0772, 0.7203, 0.6934], ["O", 0.6237, 0.911, 0.588], ["O", 0.4462, 0.448, 0.2095], ["Ba", 0.4833, 0.9028, 0.1517], ["Ta", 0.4954, 0.8936, 0.6515], ["O", 0.5744, 0.1526, 0.6806], ["O", 0.106, 0.0018, 0.0267], ["O", 0.5163, 0.5703, 0.9979], ["Ba", 0.2387, 0.8815, 0.5078], ["O", 0.4386, 0.7721, 0.5718], ["O", 0.7134, 0.2687, 0.8233], ["Ta", 0.5224, 0.5726, 0.1548], ["O", 0.8734, 0.9865, 0.2259], ["O", 0.4902, 0.2683, 0.0035], ["O", 0.4931, 0.85, 0.7963], ["O", 0.1739, 0.5795, 0.2666], ["O", 0.565, 0.7068, 0.2313], ["O", 0.6507, 0.5041, 0.1547], ["O", 0.7646, 0.6127, 0.5372], ["O", 0.0167, 0.5354, 0.691], ["O", 0.2664, 0.2551, 0.112], ["Ba", 0.8557, 0.9391, 0.5699], ["Ta", 0.9358, 0.8434, 0.3073], ["Ta", 0.0856, 0.168, 0.3978], ["Ba", 0.2842, 0.3717, 0.3018], ["O", 0.7803, 0.4034, 0.6472], ["Ba", 0.5499, 0.1063, 0.4687], ["O", 0.2893, 0.8245, 0.299], ["O", 0.8522, 0.4128, 0.4225], ["O", 0.6124, 0.4957, 0.4251], ["Ta", 0.7411, 0.4573, 0.5041], ["O", 0.5939, 0.9393, 0.3381], ["Ba", 0.3386, 0.5892, 0.6482], ["Ta", 0.253, 0.7013, 0.2066], ["O", 0.2374, 0.4472, 0.7693], ["O", 0.4422, 0.2826, 0.4147], ["O", 0.7349, 0.2626, 0.087], ["O", 0.0466, 0.9025, 0.2188], ["O", 0.1862, 0.7633, 0.091], ["Ta", 0.7208, 0.9882, 0.2792], ["Ba", 0.2469, 0.8559, 0.9039], ["O", 0.4024, 0.0086, 0.6128], ["O", 0.9439, 0.7766, 0.6817], ["O", 0.4285, 0.1256, 0.1796], ["O", 0.798, 0.1463, 0.6396], ["O", 0.0036, 0.8228, 0.435], ["O", 0.6115, 0.6307, 0.7996], ["O", 0.1614, 0.8545, 0.7084], ["Ba", 0.2268, 0.0196, 0.203], ["O", 0.3759, 0.6632, 0.8606], ["O", 0.4575, 0.4046, 0.6343], ["Ba", 0.3294, 0.4646, 0.9702], ["Ba", 0.0096, 0.6474, 0.0357], ["Ta", 0.518, 0.7033, 0.8854], ["Ba", 0.8677, 0.2577, 0.2233], ["O", 0.1024, 0.3241, 0.4404], ["O", 0.6366, 0.3181, 0.5363], ["O", 0.9801, 0.1062, 0.4812], ["O", 0.3574, 0.0094, 0.0076], ["O", 0.908, 0.8655, 0.0184], ["Ta", 0.6946, 0.245, 0.678], ["O", 0.3718, 0.6518, 0.1392], ["Ba", 0.959, 0.301, 0.6102], ["O", 0.2066, 0.0859, 0.4127], ["Ta", 0.1028, 0.4706, 0.8079], ["O", 0.5785, 0.7972, 0.9927], ["O", 0.1122, 0.4656, 0.9602], ["O", 0.299, 0.217, 0.9033], ["O", 0.8329, 0.594, 0.9586], ["Ba", 0.5768, 0.2773, 0.2065], ["Ba", 0.747, 0.7303, 0.0896], ["Ta", 0.492, 0.4123, 0.4894], ["Ba", 0.3852, 0.2153, 0.7266], ["O", 0.06, 0.1656, 0.2508], ["Ba", 0.813, 0.6143, 0.7534], ["O", 0.9242, 0.1253, 0.0477], ["O", 0.1483, 0.6711, 0.568], ["O", 0.7934, 0.8678, 0.3704], ["O", 0.7185, 0.1412, 0.3272], ["Ba", 0.0254, 0.5762, 0.421], ["O", 0.1105, 0.6604, 0.8341], ["Ta", 0.977, 0.9823, 0.0919]]}, "run_times": ["r²SCAN and HSE06 on the channel in our DFT code, 2 runs (3 to 12 atoms): 10 to 58 s each on 16 vCPUs (AMD EPYC).", "melt, quench and vibrations of the glass with PET-MAD, 6 runs (91 atoms): 1,327 to 1,896 s each on 4 vCPUs (AMD EPYC).", "r²SCAN relaxation of the glass in our DFT code, 6 runs (91 atoms): 195 to 1,430 s each on 16 vCPUs (AMD EPYC, Intel Xeon).", "levels of the glass in our DFT code, once with HSE06 and twice with dielectric-dependent PBE0, 6 runs (91 atoms): 225 to 419 s each on 16 vCPUs (AMD EPYC).", "melt and quench of the film with PET-MAD, 16 runs (129 atoms): 1,557 to 2,532 s each on 4 vCPUs (AMD EPYC).", "relaxation of the sheet on the film with PET-MAD and D3, 16 runs (165 atoms): 388 to 920 s each on 4 vCPUs (AMD EPYC).", "r²SCAN+rVV10 relaxation of the stack in our DFT code, 16 runs (165 atoms): 110 to 252 s each on 16 vCPUs (AMD EPYC, Intel Xeon)."]}